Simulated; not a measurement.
{"formula": "ScIrAu2", "space_group": "P4/mmm", "property": "Mössbauer parameters", "of": {"nucleus": "197Au"}, "method": {"name": "r²SCAN", "program": "dft", "known_error": "Those of linear gold(I) were 11 to 38% too small, and those of square-planar gold(III) up to 1.9 mm/s off, most of all where the measured one is near zero."}, "notes": ["Spin–orbit coupling is left out, which can move the gradients at and beside Ir and Au. In our tests it moved some heavy elements' by next to nothing, and Bi's in Bi₂Se₃ by over half."], "structure": {"cell": {"a": 3.974, "c": 4.205}, "sites": [["Sc", "1a", 0, 0, 0], ["Ir", "1c", 0.5, 0.5, 0], ["Au", "2e", 0, 0.5, 0.5]], "relaxed_in": "r²SCAN", "starting_structure": "a calculated one from the Alexandria database"}, "values": {"sites": {"Au": {"isomer_shift_mm_per_s": null, "quadrupole_splitting_mm_per_s": 1.79, "Vzz_1e21_V_per_m2": 16.9, "asymmetry": 0.1, "Vzz_axis": "at right angles to c"}}}, "ground_state": {"method": "r²SCAN", "program": "dft", "energy_above_hull_meV_per_atom": 77, "magnetic_order": "none"}, "notes_on_the_results": {"notes": ["The parameters are for atoms at rest. Velocities are for the γ ray of 77.3 keV. The splitting has the sign of eQVzz, for the ground level's tabulated quadrupole moment Q of +547 mb (Stone, IAEA, INDC(NDS)-0833, 2021).", "At Au the isomer shift comes out as +2.24 mm/s.", "By Löwdin's projections in the DFT code, Au's d orbitals hold 9.61 electrons, and dxy + dx²−y² − (dxz + dyz)/2 − dz² is −0.01, with z along the axis of Vzz. These counts move charge from anions to cations, so they compare only between sites with like neighbours, and to about 0.03 electron. A positive imbalance makes Vzz more positive, but uneven p orbitals, which aren't counted, often outweigh it.", "The isomer shift is against a source in Pt, from the density at the nucleus by a straight line that is fitted to the measured shifts of 12 sites. It misses those by nearly a fifth of their range, so the shift isn't given as a value."]}, "run_times": {"this_property": ["r²SCAN single point with electric field gradients (4 atoms, 14,896 k-points): 2.1 min on 4 vCPUs (Intel Xeon).", "r²SCAN single point with electric field gradients on a coarser k-mesh as a check (4 atoms, 5,850 k-points): 21 s on 4 vCPUs (Intel Xeon).", "r²SCAN single point (4 atoms, 3,136 k-points): 19 s on 4 vCPUs (AMD EPYC).", "Together these used 11 vCPU-minutes."]}}